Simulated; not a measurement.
{"formula": "LiFeHP2O7", "space_group": "P-1", "property": "effective masses", "method": {"name": "r²SCAN+U without spin–orbit coupling or phonons, as the bare bands' conductivity masses, averaged over each edge's carriers at 300 K", "program": "The DFT code and BoltzTraP2 26.3.1"}, "notes": ["A carrier's mass is the harmonic mean over directions.", "The distance to the next band is the least at one k-point, among the states within 0.1 eV of the edge.", "The moments are held in their order, which a real crystal may have lost at 300 K. Another order, even of nearly the same energy, can halve or double a heavy mass.", "Values are capped at 50 mₑ. A heavier mass is only rough, and the interpolation's noise can make it far too light.", "These masses can depend strongly on the U, and with the same U two codes differed by a quarter in one of our tests. Real carriers in such a crystal may hop as small polarons, which are left out.", "The remaining notes are on the crystal's structure and ground state.", "In our tests on oxides, the gap in r²SCAN with a U missed measured ones by 0.5 eV on average, and was about as often too wide as too narrow.", "r²SCAN+U can choose the wrong magnetic order, or give one to a crystal that really has none."], "caution": "Some of these results are doubtful; see the notes after them.", "structure": {"cell": {"a": 6.363, "b": 6.484, "c": 6.576, "alpha": 88.04, "beta": 69.92, "gamma": 81.69}, "sites": [["Li", "2i", 0.2181, 0.3921, 0.3519], ["Fe", "2i", 0.103, 0.1499, 0.7804], ["H", "2i", 0.3488, 0.6585, 0.9946], ["P", "2i", 0.2206, 0.6581, 0.7329], ["P", "2i", 0.3563, 0.893, 0.3225], ["O", "2i", 0.0492, 0.8315, 0.8642], ["O", "2i", 0.1171, 0.4843, 0.6714], ["O", "2i", 0.2251, 0.7755, 0.219], ["O", "2i", 0.2271, 0.0982, 0.4301], ["O", "2i", 0.3851, 0.7408, 0.5173], ["O", "2i", 0.3925, 0.5788, 0.8523], ["O", "2i", 0.4039, 0.1006, 0.8215]], "relaxed_in": "r²SCAN+U (U = 2.5 eV on Fe)", "starting_structure": "a calculated one from the Materials Project"}, "values": {"electron_mass_mₑ": "over 50", "electron_masses_by_direction_mₑ": {"at 9° from c": "over 50", "at 5° from [110]": "over 50", "at 15° from [1−10]": "over 50"}, "electron_density_of_states_mass_mₑ": 22, "effective_density_of_conduction_states_at_300_K_per_cm3": 2.6e+21, "distance_to_the_next_conduction_band_of_its_spin_eV": 0.01, "hole_mass_mₑ": "over 50", "hole_masses_by_direction_mₑ": {"along c": 44, "at 2° from b": "over 50", "normal to the bc plane": "over 50"}, "hole_density_of_states_mass_mₑ": 21, "effective_density_of_valence_states_at_300_K_per_cm3": 2.4e+21, "distance_to_the_next_valence_band_of_its_spin_eV": 0.12}, "ground_state": {"method": "r²SCAN+U", "program": "dft", "energy_above_hull_meV_per_atom": 16, "magnetic_order": "antiferromagnetic"}, "notes_on_the_results": {"notes": ["Electrons: 77 mₑ at 9° from c, 220 at 5° from [110] and 940 at 15° from [1−10], with a harmonic mean of 160. Their density-of-states mass, with all bands and valleys, is 22.2 mₑ. At the edge's own wavevector, the next band of its spin lies 0.07 eV higher. Among the states within 0.1 eV of the edge, that vertical distance falls to about 0.01 eV.", "Holes: 44.5 mₑ along c, 5000 at 2° from b and 46000 normal to the bc plane, with a harmonic mean of 130. Their density-of-states mass, with all bands and valleys, is 21.0 mₑ. At the edge's own wavevector, the next band of its spin lies 0.18 eV lower. Among the states within 0.1 eV of the edge, that vertical distance falls to about 0.12 eV.", "The magnetic cell is twice as large as the crystal's primitive cell. That folds the bands, so the next band can be the same one, brought from another wavevector."], "on_the_method": {"known_error": "We have no test on magnets or on bands as narrow as its electrons' and holes', whose masses depend strongly on the functional and the U, and whose real carriers often hop as small polarons."}}, "run_times": {"this_property": ["r²SCAN+U single point with band energies, 5 runs (48 atoms, 90 k-points, spin-polarised): from 62 s (bands at 1 k-point) to 4.6 min (bands at 320 k-points) on 16 vCPUs, summing to 11 min.", "BoltzTraP2, band interpolation and Boltzmann transport (48 atoms, 14 bands, 78 irreducible k-points): 4 s on 4 vCPUs (AMD EPYC).", "Together these used 3.0 vCPU-hours."]}}